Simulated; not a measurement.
{"formula": "WTe2", "space_group": "C2/m", "property": "orbital make-up of the electronic states", "method": {"name": "r²SCAN+rVV10, with Löwdin's projections of the states", "program": "our DFT code", "known_error": "In our tests on 61 crystals, our DFT code and VASP agreed within 0.05 eV on a centre and 1 point on a share nine times in ten, but another choice of orbitals often changes a share by 10 to 60% of itself, and typically moves a centre by 0.1 eV, or by 0.3 for an early metal's d and 0.7 for a metal's p."}, "notes": ["Our DFT code projects the states on free atoms' orbitals, made orthogonal by Löwdin's method, and our own script averages over energy, so counts and shares are approximate.", "A shell's centre is the mean energy of the middle 80% of its filled states, over all its element's atoms, and its marks are the means around their 10% and 90% points. Its count includes its share of the bonds, so a formally empty shell has one too.", "Energies are from the Fermi level, and states are counted down to −17 eV. A shell may have gaps between its marks, so its centre is a mean and needn't be a level. Weight in a distant band can pull a mark far out, and the centre too.", "Densities of states are of both spins, and are converged to about 5%, except beside narrow peaks and in dips. Those at the Fermi level are averaged over about 0.1 eV, so beside a steep edge they take in its tail.", "The rest of the states lies in shells that aren't named, such as most elements' outer s, or in no orbital, as between the atoms. Most metals' empty p shells aren't projected on, so their neighbours' counts and shares take in part of that weight.", "These states are calculated without spin–orbit coupling, which would split Te 5p and W 5d."], "caution": "The crystal's structure or ground state is in some doubt; see the notes after the results.", "values": {"filled_shells": {"W 5d": {"electrons_per_atom": 5.1, "centre_eV": -2.78, "lower_mark_eV": -6.7, "upper_mark_eV": -0.9}, "Te 5s": {"electrons_per_atom": 1.8, "centre_eV": -11.51, "lower_mark_eV": -12.8, "upper_mark_eV": -6.8}, "Te 5p": {"electrons_per_atom": 4.1, "centre_eV": -3.29, "lower_mark_eV": -5.7, "upper_mark_eV": -1.1}}, "states_at_the_fermi_level_per_eV_per_atom": 0.15, "mean_states_per_eV_per_atom_in_ranges_from_the_fermi_level": {"−1.5 to 0 eV": 0.61, "−0.3 to 0 eV": 0.24, "0 to 0.3 eV": 0.11, "0 to 1.5 eV": 0.31}, "shares_at_the_fermi_level_percent": {"Te 5p": 54, "W 5d": 42, "the rest": 4}, "states_at_the_fermi_level_per_eV_per_atom_of_its_element": {"W 5d": 0.19, "Te 5s": 0.001, "Te 5p": 0.12}}, "structure": {"cell": {"a": 14.797, "b": 3.494, "c": 6.281, "beta": 102.77}, "sites": [["W", "4i", 0.243, 0, 0.3185], ["Te", "4i", 0.1488, 0, 0.8745], ["Te", "4i", 0.3938, 0, 0.6567]], "relaxed_in": "r²SCAN+rVV10", "starting_structure": "a calculated one from the Alexandria database"}, "ground_state": {"method": "r²SCAN+rVV10", "program": "our DFT code", "energy_above_hull_meV_per_atom": 0, "magnetic_order": "none"}, "notes_on_the_results": {"notes": ["Within 1.5 eV of the Fermi level the density of states, per eV and atom and averaged over about 0.1 eV, is highest (0.98) at −1.45 eV. Within 1.5 eV of the Fermi level it is lowest (0.10) at +0.10 eV.", "The remaining notes are on the crystal's structure and ground state.", "The ground state's bands, in r²SCAN+rVV10, touch or overlap only slightly, and that functional can close a real gap."]}, "run_times": {"this_property": ["Our DFT code, r²SCAN+rVV10 single point with density of states (6 atoms, 726 k-points, 3,971-point k-mesh for the density of states): 47 s on 16 vCPUs (AMD EPYC)."]}}